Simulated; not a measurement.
{"formula": "FeNb2S4", "space_group": "P-3m1", "property": "magnetic ground state among collinear orders", "method": {"name": "r²SCAN+rVV10", "program": "dft", "known_error": "On metals of V to Ni other than oxides and halides in our tests, it told rightly whether a magnet has a net moment or is an antiferromagnet in 82 of 96, made strong magnets' net moments 14% too large on average, and gave moments to 13 of 22 that have no magnetic order."}, "notes": ["The moments are spins alone, and a site's is that within a sphere whose radius is about 0.4 of its atom's shortest bond.", "A label such as S1 counts that element's sites, in the structure's order.", "Without a U, r²SCAN+rVV10 can turn an insulating sulfide or selenide with moments into a metal, as r²SCAN did GaV₄S₈ in our tests, though most such metals had no gap in HSE06 either.", "r²SCAN+rVV10 can give a metal moments that are too large, or that the real one lacks, and can choose the wrong order.", "r²SCAN puts the magnetic metals Cr, Fe and Co too low in energy beside many of their compounds, so this crystal's energy above the hull may be too high."], "caution": "Some of these results are doubtful; see the notes after them.", "structure": {"cell": {"a": 3.334, "c": 12.243}, "sites": [["Fe", "1a", 0, 0, 0], ["Nb", "2c", 0, 0, 0.2561], ["S", "2d", "1/3", "2/3", 0.1237], ["S", "2d", "1/3", "2/3", 0.3818]], "relaxed_in": "r²SCAN+rVV10", "starting_structure": "a calculated one from the Alexandria database"}, "values": {"magnetic_order": "antiferromagnetic", "kind_of_order_is_decided_in_this_method": true, "net_moment_μB_per_formula_unit": 0.0, "site_moments_μB": {"Fe": [3.14, -3.14], "Nb": [0.05, -0.05], "S1": [0.09, -0.09]}, "list_of_orders": [{"order": "the ground state's order (spins opposed in none of the Fe–Fe pairs at 3.33 Å and all at 12.24 Å)", "energy_meV_per_magnetic_atom": -8.1}, {"order": "parallel spins", "energy_meV_per_magnetic_atom": 0}, {"order": "spins opposed in 2/3 of the Fe–Fe pairs at 3.33 Å and none at 12.24 Å", "energy_meV_per_magnetic_atom": 22}]}, "ground_state": {"method": "r²SCAN+rVV10", "program": "dft", "energy_above_hull_meV_per_atom": 80}, "notes_on_the_results": {"notes": ["By their coarse meshes of k-points, the list's energies can be several meV off.", "Learned potentials relaxed some other structures of this formula and put them higher, and DFT didn't calculate them, so one may still be lower.", "Spins are parallel out to 12.02 Å, and opposed in all of the Fe–Fe pairs at 12.24 Å and in all at 12.69 Å. The spins form alternating (001) layers, 12.2 Å apart.", "This is the lowest state found from 14 collinear starts. The list's distances and energies, per Fe, are from rougher runs with fewer k-points, on one structure close to the final one. With the two compared states relaxed and with the full k-points, this state lies 5.6 meV per Fe below parallel spins."]}}